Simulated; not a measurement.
{"formula": "SrSF", "space_group": "Cmce", "property": "lattice thermal conductivity", "of": {"temperature_K": 600}, "method": {"name": "the phonons' Boltzmann equation with three-phonon, four-phonon and isotope scattering, and wave-like tunnelling between branches, on forces from r²SCAN", "program": "The DFT code, phono3py 4.13 and FourPhonon 1.3, with our own scripts for the force constants", "known_error": "In our tests near 300 K, some in PBEsol, crystals that were too anharmonic for this method or had imaginary modes came out at 0.3 to 4 times the measured value."}, "notes": ["The crystal is taken as perfectly ordered, and any mixing of its elements on one kind of site, as in a solid solution, would usually lower the conductivity, and greatly if their masses differ widely.", "Wavevectors q are in the reciprocal axes of the conventional cell.", "The remaining notes are on the crystal's structure and ground state.", "The gap in r²SCAN is typically 20 to 30% too narrow, by our tests."], "caution": "Some of these results are doubtful; see the notes after them.", "structure": {"cell": {"a": 13.201, "b": 6.047, "c": 6.042}, "sites": [["Sr", "8d", 0.1489, 0, 0], ["S", "8f", 0, 0.1234, 0.3766], ["F", "8e", 0.25, 0.2573, 0.25]], "relaxed_in": "r²SCAN", "starting_structure": "a calculated one from the Alexandria database"}, "values": {"conductivity_W_per_m_K": null}, "ground_state": {"method": "r²SCAN", "program": "dft", "energy_above_hull_meV_per_atom": 13, "magnetic_order": "none"}, "notes_on_the_results": {"notes": ["The conductivity isn't settled, since in displacements as large as thermal motion's at 600 K the cubic forces are 30.5% of the harmonic ones, and we trust force constants of the lattice at rest only up to 30%. Its phonons' widths are on average 5.4% of their frequencies. The fitted force constants give no imaginary phonon.", "The solution itself came to 1.85 W/(m K), as a mean over directions. That and the figures below may be far off, and count as no values. In our tests, crystals that were too anharmonic mostly came out at 0.4 to 0.9 times their measured conductivities, but CuI at 4 times. The force constants were fitted to the forces in 118 randomly displaced supercells, with Born charges found by perturbation theory with r²SCAN.", "By direction, the solution came to 1.53 W/(m K) along a, 2.00 along b and 2.00 along c.", "The heat capacity is 2.01 MJ/(m³ K). In displacements as large as classical thermal motion's, the cubic forces are 31% of the harmonic ones. The strongest bonds set that figure, which says little of a loosely held atom. Over all the modes, most of which carry little heat, the phonons' widths are on average 5.4% of their frequencies. Four-phonon collisions make 13% of the scattering of those that carry the heat.", "Half of the heat is carried by phonons below 55 cm⁻¹, and nine tenths below 155, in a spectrum that reaches 492 and whose widest gap runs from 348 to 480. Half is carried by free paths of over 9.9 nm, in modes that hold 0.93% of the heat capacity. Half is carried by phonons that are faster than 2.6 km/s, and half by those that live longer than 3.2 ps. These medians follow whichever modes still carry the heat, so more scattering can raise them.", "By frequency, in steps of 25 cm⁻¹ from zero, the shares of the heat are 19, 27, 19, 10, 10, 4, 3, 1 and 2%, with 4% above 225. By branch, counted from the lowest at each wavevector, the first 6 carry 23, 19, 29, 2, 2 and 2%, and the other 30 together 22%.", "These are the 8 modes with the largest shares of the heat on this mesh of 810 wavevectors, each with its number of equivalent wavevectors, its frequency, speed and lifetime, and their joint share: branch 3 at q = (1/5, 0, 0), ×2, 25 cm⁻¹, 4.9 km/s, 55 ps, 5.4%; branch 3 at q = (0, 0, 1/9), ×2, 31 cm⁻¹, 5.0 km/s, 27 ps, 3.6%; branch 3 at q = (0, 1/9, 0), ×2, 31 cm⁻¹, 5.0 km/s, 25 ps, 3.4%; branch 1 at q = (1/5, 0, 1/9), ×4, 21 cm⁻¹, 2.6 km/s, 53 ps, 3.1%; branch 1 at q = (1/5, 1/9, 0), ×4, 21 cm⁻¹, 2.6 km/s, 49 ps, 2.9%; branch 3 at q = (0, 1/9, 1/9), ×4, 48 cm⁻¹, 5.3 km/s, 7.3 ps, 1.9%; branch 1 at q = (0, 1/9, 1/9), ×4, 21 cm⁻¹, 2.4 km/s, 31 ps, 1.6%; branch 2 at q = (0, 1/9, 0), ×2, 22 cm⁻¹, 3.5 km/s, 23 ps, 1.5%. The modes nearest Γ also stand for the longer waves that the mesh misses, so their shares, and those of the lowest frequencies, depend on the mesh.", "It would be 14% higher without four-phonon scattering, the same with one isotope of each element, and the same by relaxation times. Tunnelling between modes gives 16% of it, or 0.30 W/(m K), which is left out of the shares of the heat above. Our own correction for the longest sound waves, which phono3py's mesh samples poorly, gives 11% of the conductivity. In grains of 100 nm, whose walls scatter every phonon, it is 1.49 W/(m K), or 81% as much. That includes 0.30 W/(m K) of tunnelling, which was calculated again with the walls' scattering added to the modes' widths. Of the heat in those grains, tunnelling aside, half is carried below 68 cm⁻¹ and nine tenths below 170, and the lowest three branches carry 63%. With tunnelling, the conductivity within such a grain is 1.14 W/(m K) along a, 1.67 along b and 1.66 along c. Tunnelling isn't calculated again for the mean values without four-phonon scattering and with one isotope of each element, but is held at 0.30 W/(m K).", "By the fitted force constants, the lowest optical mode at Γ is 97 cm⁻¹, with 57% of its kinetic energy on Sr and 41% on S; and the lowest mode of the waves that double the cell, at the zone-boundary point q = (1, 0, 0), is 55 cm⁻¹, moving the atoms mostly along c, with 78% of its kinetic energy on Sr and 19% on F. A mode can be low because its atoms are heavy, so these shares needn't show which atom is held most loosely.", "At 600 K its phonons are strongly damped. Heat then also shifts their frequencies, which is left out, and can change the value by a third or more.", "A separate calculation of its harmonic spectrum, by frozen waves, found no imaginary mode at its own wavevectors."]}, "run_times": {"this_property": ["Drawing of randomly displaced supercells: 2 s on 4 vCPUs (AMD EPYC).", "r²SCAN single point, 54 runs: from 7 s to 15 s (both of those: 60 atoms, 4 k-points) on 16 vCPUs (AMD EPYC), summing to 8.4 min.", "r²SCAN single point, 68 runs: from 6 s (36 atoms, 4 k-points) to 24 s (48 atoms, 4 k-points) on 4 vCPUs (AMD EPYC), summing to 18 min.", "r²SCAN DFPT permittivity and Born charges with their ground state (12 atoms, 64 k-points, further k-points of its own for the field's response): 26 s on 16 vCPUs (AMD EPYC).", "phono3py and FourPhonon, phonon Boltzmann transport with three-phonon scattering and randomly sampled four-phonon processes, after a fit of force constants to given forces (12 atoms, 810 three-phonon q-points): 4.1 min on 16 vCPUs (AMD EPYC).", "Together these used 4.7 vCPU-hours."]}}